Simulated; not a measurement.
{"material": "amorphous Zr₀.₇La₀.₃O₁.₈₅ on In₂AsP", "family": "amorphous insulators on silicon, germanium and other cubic channels", "design": {"channel": "In2AsP", "host": "Zr", "guest": "La", "share": 0.3, "nitrogen": 0}, "what": "one cell of amorphous Zr₀.₇La₀.₃O₁.₈₅", "formula": "La10Zr24O63", "method": "Quenched from the melt with the learned potential PET-MAD, which also gave the vibrations, and relaxed with its cell in r²SCAN (our DFT code). The gap with vibrations is from one snapshot, so its difference from the gap at rest is noisy. A gap is at Γ. It passes over one filled level for every 20 anions, and up to as many empty ones that are spread over fewer than ten atoms. The optical permittivity is from r²SCAN in VASP.", "check_against_measurements": {"summary": "This method failed its check, against internal photoemission from one group on 12 channels and photoemission from seven groups on silicon. Between channels, a change in the insulator's conduction edge over the channel's valence edge was 0.68 eV off (root mean square), where 0.5 was allowed and predicting no change gives 0.70. A change of insulator was 0.69 eV off for electrons, against 0.64, and 0.87 for holes, against 0.92. Without silica, both were about twice as far off as predicting no change. Against internal photoemission, the conduction edges of insulators other than silica lay 0.5 eV too low on silicon, on average, and 0.5 eV too high on germanium. Barriers for holes were 0.7 eV too high on average, and Al₂O₃'s and HfO₂'s on silicon 0.9 to 2.3 eV too high. Nine of the alloy channels weren't compared, SiGe among them. The channel's gap, which the barrier for electrons subtracts, is unchecked, as are the density, the permittivity and the bonds.", "properties": {}}, "caveats": ["By our own rule, a cell is partly crystallised if its cations' strongest Bragg peak is over half a perfect crystal's. Glassy ones have 0.15 to 0.4 of it, and some lie between.", "The hybrid's gaps of these glasses can miss those of real films by about 2 eV either way. Silica's is 9.9 eV against a measured 8.9 (Afanas'ev and Stesmans, 2000)."], "quench_ps": 13.8, "partly_crystallised": false, "density_g_cm3": 5.472, "optical_permittivity_zz": 4.357, "gap_ev": {"r2scan": 4.337, "hse06": 5.405, "dielectric_dependent_pbe0": 5.975, "dielectric_dependent_pbe0_with_vibrations": 5.365}, "cations": {"La": {"anions_around": 7.3, "median_bond_angstrom": 2.508}, "Zr": {"anions_around": 6.208, "median_bond_angstrom": 2.112}}, "largest_force_left_ev_angstrom": 0.04, "structure_from_learned_potential": {"lattice_angstrom": [[11.202, 0.0, 0.0], [0.0, 11.202, 0.0], [0.0, 0.0, 11.202]], "sites_fractional": [["O", 0.7281, 0.8468, 0.1855], ["O", 0.4219, 0.46, 0.9608], ["O", 0.1244, 0.6433, 0.7912], ["O", 0.1107, 0.5486, 0.2849], ["La", 0.1349, 0.307, 0.0549], ["O", 0.3359, 0.7189, 0.9123], ["O", 0.938, 0.6149, 0.4637], ["La", 0.6279, 0.3556, 0.3757], ["Zr", 0.9374, 0.4791, 0.3317], ["O", 0.6105, 0.1823, 0.5094], ["O", 0.9236, 0.3169, 0.9605], ["La", 0.1, 0.9965, 0.0862], ["O", 0.2324, 0.8164, 0.4239], ["O", 0.8661, 0.3308, 0.7378], ["O", 0.457, 0.7307, 0.525], ["La", 0.3927, 0.157, 0.5639], ["O", 0.3043, 0.0384, 0.3702], ["O", 0.7818, 0.0344, 0.3526], ["Zr", 0.1333, 0.9728, 0.455], ["Zr", 0.6634, 0.0077, 0.179], ["O", 0.2881, 0.8089, 0.6933], ["O", 0.0487, 0.4546, 0.6332], ["Zr", 0.5022, 0.3581, 0.0862], ["O", 0.4558, 0.2236, 0.9565], ["Zr", 0.4071, 0.8484, 0.3925], ["Zr", 0.9726, 0.3088, 0.5803], ["Zr", 0.2582, 0.5482, 0.9069], ["O", 0.9199, 0.4638, 0.1533], ["La", 0.7341, 0.6214, 0.1402], ["O", 0.7569, 0.543, 0.343], ["O", 0.2758, 0.1104, 0.1034], ["O", 0.2737, 0.6058, 0.1038], ["O", 0.248, 0.976, 0.9031], ["La", 0.9419, 0.5077, 0.8263], ["Zr", 0.4062, 0.0422, 0.9716], ["Zr", 0.4179, 0.7289, 0.0793], ["Zr", 0.4455, 0.5531, 0.6094], ["O", 0.0893, 0.5183, 0.9887], ["Zr", 0.3692, 0.1712, 0.2574], ["O", 0.8133, 0.3005, 0.2948], ["O", 0.0161, 0.1725, 0.7059], ["Zr", 0.1583, 0.0777, 0.7689], ["Zr", 0.6527, 0.014, 0.4835], ["Zr", 0.6681, 0.6537, 0.8442], ["Zr", 0.762, 0.6122, 0.5223], ["O", 0.5358, 0.1978, 0.198], ["O", 0.9301, 0.6963, 0.1984], ["O", 0.673, 0.4756, 0.7902], ["O", 0.3107, 0.1791, 0.7609], ["O", 0.7406, 0.7873, 0.4947], ["O", 0.6681, 0.8315, 0.7958], ["O", 0.8413, 0.008, 0.8626], ["O", 0.5957, 0.018, 0.0053], ["O", 0.4914, 0.3348, 0.6702], ["O", 0.68, 0.3922, 0.0684], ["Zr", 0.662, 0.0147, 0.8341], ["La", 0.3241, 0.5071, 0.2983], ["O", 0.2122, 0.0464, 0.5977], ["O", 0.3925, 0.2846, 0.3972], ["Zr", 0.9308, 0.1535, 0.3257], ["O", 0.0135, 0.8529, 0.5221], ["O", 0.3223, 0.3315, 0.1697], ["O", 0.0307, 0.9815, 0.2924], ["O", 0.0075, 0.1231, 0.4806], ["O", 0.8162, 0.648, 0.6956], ["O", 0.0124, 0.3343, 0.4018], ["O", 0.5758, 0.6767, 0.0076], ["O", 0.7272, 0.0019, 0.6431], ["O", 0.4038, 0.9023, 0.0864], ["O", 0.6061, 0.5038, 0.5386], ["O", 0.7988, 0.3728, 0.5347], ["O", 0.1115, 0.7889, 0.0261], ["O", 0.5454, 0.9729, 0.3238], ["O", 0.303, 0.5431, 0.5019], ["O", 0.5158, 0.6655, 0.7344], ["O", 0.427, 0.7229, 0.2645], ["La", 0.8837, 0.8295, 0.3425], ["Zr", 0.8986, 0.1802, 0.8436], ["O", 0.2186, 0.365, 0.8801], ["O", 0.018, 0.1948, 0.1765], ["O", 0.8144, 0.6291, 0.9468], ["Zr", 0.6839, 0.3396, 0.6838], ["O", 0.0638, 0.9158, 0.77], ["Zr", 0.8246, 0.3027, 0.1107], ["Zr", 0.1839, 0.8067, 0.8477], ["Zr", 0.078, 0.6326, 0.1241], ["La", 0.8725, 0.8627, 0.6893], ["O", 0.7937, 0.1247, 0.1264], ["O", 0.476, 0.9869, 0.8013], ["O", 0.338, 0.5023, 0.7453], ["O", 0.4837, 0.9557, 0.5489], ["La", 0.134, 0.6503, 0.5615], ["O", 0.5193, 0.4693, 0.2295], ["O", 0.0644, 0.1314, 0.9287], ["Zr", 0.4599, 0.833, 0.6895], ["Zr", 0.3876, 0.3309, 0.8213], ["O", 0.6984, 0.1937, 0.801]]}, "structure_after_r2scan": {"lattice_angstrom": [[11.155, -0.13, -0.111], [-0.13, 10.805, 0.094], [-0.111, 0.094, 11.551]], "sites_fractional": [["O", 0.7144, 0.8437, 0.1984], ["O", 0.4248, 0.4638, 0.9557], ["O", 0.1236, 0.641, 0.7935], ["O", 0.1084, 0.5469, 0.2788], ["La", 0.1484, 0.2942, 0.0549], ["O", 0.3375, 0.7161, 0.9211], ["O", 0.9444, 0.6168, 0.4559], ["La", 0.6282, 0.3664, 0.3646], ["Zr", 0.9373, 0.4799, 0.332], ["O", 0.6205, 0.1991, 0.5197], ["O", 0.9116, 0.3167, 0.9557], ["La", 0.0864, 0.9804, 0.0887], ["O", 0.2273, 0.8149, 0.4359], ["O", 0.8613, 0.3242, 0.7259], ["O", 0.4554, 0.7295, 0.5284], ["La", 0.3914, 0.1623, 0.5598], ["O", 0.3001, 0.0401, 0.3828], ["O", 0.7756, 0.0389, 0.3571], ["Zr", 0.1291, 0.978, 0.4618], ["Zr", 0.6527, 0.0111, 0.1833], ["O", 0.2909, 0.8095, 0.6987], ["O", 0.0564, 0.4508, 0.6342], ["Zr", 0.4998, 0.3625, 0.0867], ["O", 0.4494, 0.221, 0.9624], ["Zr", 0.3997, 0.8466, 0.3978], ["Zr", 0.9725, 0.3066, 0.5788], ["Zr", 0.2524, 0.5415, 0.9021], ["O", 0.9186, 0.4822, 0.1514], ["La", 0.7434, 0.6317, 0.1329], ["O", 0.7591, 0.5594, 0.3367], ["O", 0.2729, 0.0893, 0.1186], ["O", 0.2684, 0.5904, 0.1017], ["O", 0.2497, 0.9811, 0.9063], ["La", 0.9347, 0.5082, 0.822], ["Zr", 0.4124, 0.0334, 0.9755], ["Zr", 0.4195, 0.7113, 0.0858], ["Zr", 0.4423, 0.5408, 0.6087], ["O", 0.0861, 0.5066, 0.9822], ["Zr", 0.3792, 0.155, 0.2598], ["O", 0.8161, 0.3124, 0.2924], ["O", 0.0188, 0.1751, 0.71], ["Zr", 0.1626, 0.0852, 0.7714], ["Zr", 0.6567, 0.0203, 0.4912], ["Zr", 0.6564, 0.6458, 0.8487], ["Zr", 0.7675, 0.6082, 0.521], ["O", 0.5429, 0.1974, 0.1932], ["O", 0.9443, 0.7287, 0.1826], ["O", 0.6764, 0.4721, 0.7818], ["O", 0.3239, 0.1755, 0.7543], ["O", 0.7427, 0.7926, 0.4979], ["O", 0.6627, 0.8253, 0.7857], ["O", 0.8403, 0.0029, 0.8671], ["O", 0.606, 0.0226, 0.0048], ["O", 0.4864, 0.3452, 0.666], ["O", 0.6806, 0.3956, 0.0761], ["Zr", 0.661, 0.012, 0.8377], ["La", 0.3179, 0.5001, 0.3018], ["O", 0.205, 0.0569, 0.6005], ["O", 0.4072, 0.2849, 0.3874], ["Zr", 0.9303, 0.1582, 0.3264], ["O", 0.0116, 0.8523, 0.5265], ["O", 0.3286, 0.3215, 0.1705], ["O", 0.0297, 0.9905, 0.2964], ["O", 0.9951, 0.1207, 0.4858], ["O", 0.8349, 0.6449, 0.6821], ["O", 0.016, 0.3333, 0.4041], ["O", 0.5771, 0.6721, 0.0059], ["O", 0.733, 0.0107, 0.6439], ["O", 0.427, 0.8934, 0.0906], ["O", 0.6059, 0.5018, 0.532], ["O", 0.8063, 0.392, 0.5279], ["O", 0.1167, 0.784, 0.0186], ["O", 0.5287, 0.991, 0.326], ["O", 0.3009, 0.5323, 0.5012], ["O", 0.5091, 0.6551, 0.734], ["O", 0.404, 0.7234, 0.2695], ["La", 0.881, 0.8279, 0.3447], ["Zr", 0.9, 0.1783, 0.8417], ["O", 0.2233, 0.3495, 0.8796], ["O", 0.0095, 0.2151, 0.1775], ["O", 0.8137, 0.6355, 0.9363], ["Zr", 0.6825, 0.3359, 0.6681], ["O", 0.0682, 0.9168, 0.7689], ["Zr", 0.8303, 0.3055, 0.1101], ["Zr", 0.1893, 0.8082, 0.8491], ["Zr", 0.0732, 0.6223, 0.1185], ["La", 0.8745, 0.8627, 0.6868], ["O", 0.7942, 0.123, 0.1395], ["O", 0.4756, 0.9764, 0.8119], ["O", 0.3285, 0.4986, 0.7431], ["O", 0.4883, 0.9623, 0.5533], ["La", 0.1373, 0.65, 0.5698], ["O", 0.5128, 0.4894, 0.216], ["O", 0.062, 0.1272, 0.9306], ["Zr", 0.4647, 0.8303, 0.6898], ["Zr", 0.3938, 0.3308, 0.8206], ["O", 0.687, 0.1933, 0.7956]]}, "run_times": ["r²SCAN and HSE06 on the channel's crystal in our DFT code (8 atoms): 118 s on 16 vCPUs (AMD EPYC).", "melt, quench and vibrations of the glass with PET-MAD, 6 runs (97 atoms): 1,274 to 2,112 s each on 4 vCPUs (AMD EPYC, Intel Xeon).", "r²SCAN relaxation of the glass in our DFT code, 6 runs (97 atoms): 145 to 419 s each on 16 vCPUs (AMD EPYC).", "levels of the glass in our DFT code, once with HSE06 and twice with dielectric-dependent PBE0, 6 runs (97 atoms): 240 to 477 s each on 16 vCPUs (AMD EPYC, Intel Xeon).", "melt and quench of the insulator on the channel with PET-MAD, 10 runs (234 atoms): 1,081 to 1,976 s each on 16 vCPUs (AMD EPYC).", "r²SCAN relaxation of the stack in our DFT code, 10 runs (234 atoms): 307 to 572 s each on 16 vCPUs (AMD EPYC, Intel Xeon)."]}